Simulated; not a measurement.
{"formula": "K2S5", "space_group": "P2_12_12_1", "property": "effective masses", "method": {"name": "r²SCAN+rVV10 without spin–orbit coupling or phonons, as the bare bands' conductivity masses, averaged over each edge's carriers at 300 K", "program": "The DFT code and BoltzTraP2 26.3.1", "known_error": "We have no test on bands as narrow as its holes', whose masses depend strongly on the functional, and whose real carriers often hop as small polarons, while in our tests the electrons' masses of 12 semiconductors were 8% off HSE06's."}, "notes": ["A carrier's mass is the harmonic mean over directions.", "The distance to the next band is the least at one k-point, among the states within 0.1 eV of the edge.", "Values are capped at 50 mₑ. A heavier mass is only rough, and the interpolation's noise can make it far too light.", "Coordinates of k are in the reciprocal axes of the conventional cell.", "The remaining notes are on the crystal's structure and ground state.", "The gap in r²SCAN+rVV10 is typically 20 to 30% too narrow, by our tests."], "caution": "The crystal's structure or ground state is in some doubt; see the notes after the results.", "values": {"electron_mass_mₑ": 1.6, "electron_masses_by_direction_mₑ": {"along c": 1.0, "along a": 2.0, "along b": 2.7}, "electron_density_of_states_mass_mₑ": 2.2, "effective_density_of_conduction_states_at_300_K_per_cm3": 8.4e+19, "conduction_bottom_at": "near k = (0, 0.23, 0)", "distance_to_the_next_conduction_band_eV": 0.02, "hole_mass_mₑ": 4.1, "hole_masses_by_direction_mₑ": {"along a": 2.5, "along b": 3.0, "along c": "over 50"}, "hole_density_of_states_mass_mₑ": 5.3, "effective_density_of_valence_states_at_300_K_per_cm3": 3.1e+20, "valence_top_at": "zone-boundary point k = (0, 0.5, 0.5)", "distance_to_the_next_valence_band_eV": 0.0}, "structure": {"cell": {"a": 6.388, "b": 6.597, "c": 16.879}, "sites": [["K", "4a", 0.0832, 0.2466, 0.1611], ["K", "4a", 0.1148, 0.4155, 0.512], ["S", "4a", 0.0548, 0.7497, 0.159], ["S", "4a", 0.055, 0.6137, 0.801], ["S", "4a", 0.0744, 0.363, 0.8754], ["S", "4a", 0.087, 0.9175, 0.5216], ["S", "4a", 0.2462, 0.838, 0.8488]], "relaxed_in": "r²SCAN+rVV10", "starting_structure": "a calculated one from the Materials Project"}, "ground_state": {"method": "r²SCAN+rVV10", "program": "dft", "energy_above_hull_meV_per_atom": 0, "magnetic_order": "none"}, "notes_on_the_results": {"notes": ["Holes, whose edge lies at the zone-boundary point k = (0, 0.5, 0.5): 2.49 mₑ along a, 3.04 along b and 100 along c, with a harmonic mean of 4.06. Their density-of-states mass, with all bands and valleys, is 5.33 mₑ. Two bands meet at the edge.", "The remaining notes are on the crystal's structure and ground state.", "Only estimates put some other structures of this formula higher, so one may still be lower. They rest partly on a stored DFT result in the DFT code's r²SCAN, shifted by a fit to the scale of the DFT code's r²SCAN+rVV10, and partly on a structure that a learned potential relaxed, and DFT didn't."]}, "run_times": {"this_property": ["r²SCAN+rVV10 single point with band energies, 6 runs (28 atoms, 18 k-points): from 20 s (bands at 24 k-points) to 2.2 min (bands at 320 k-points) on 16 vCPUs (AMD EPYC), summing to 8.7 min.", "r²SCAN+rVV10 single point with band energies (28 atoms, 18 k-points, bands at 2 k-points): 30 s on 4 vCPUs (AMD EPYC).", "BoltzTraP2, band interpolation and Boltzmann transport (28 atoms, 12 bands, 542 irreducible k-points): 7 s on 4 vCPUs (Intel Xeon).", "Together these used 2.4 vCPU-hours."]}}